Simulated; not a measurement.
{"formula": "C8H2O4F4·2H2O", "space_group": "P2_1/c", "property": "band gap", "method": {"name": "HSE06, without phonons or spin–orbit coupling, but for the values that name the coupling", "program": "dft", "known_error": "In our tests on crystals of molecules or rare-gas atoms, HSE06's gap was 2 to 4.6 eV narrower than our G₀W₀'s and 3.8 narrower than one measured band gap, though 0.3 above one edge of absorption."}, "notes": ["HSE06's band edges were sought on its k-mesh, at points where the ground state's bands lie at or near their edges, and where its own levels pointed to a narrower gap. So a place that symmetry doesn't fix is usually taken from those bands, and is only rough.", "Coordinates of k are in the reciprocal axes of the conventional cell."], "caution": "The crystal's structure or ground state is in some doubt; see the notes after the results.", "values": {"band_gap_eV": 4.01, "gap_type": "indirect", "valence_top_at": "Γ", "conduction_bottom_at": "near k = (0.28, 0, 0.43)", "least_direct_gap_eV": 4.12, "least_direct_gap_at": "near k = (0.2, 0, 0.2)", "band_gap_with_spin_orbit_eV": 4.01}, "structure": {"cell": {"a": 8.795, "b": 8.168, "c": 6.436, "beta": 100.37}, "sites": [["C", "4e", 0.0317, 0.0631, 0.2012], ["C", "4e", 0.1207, 0.5212, 0.3817], ["C", "4e", 0.1492, 0.0407, 0.0869], ["C", "4e", 0.2484, 0.5352, 0.2586], ["H", "4e", 0.332, 0.6643, 0.0562], ["H", "4e", 0.4584, 0.2174, 0.9612], ["H", "4e", 0.4781, 0.1312, 0.6138], ["O", "4e", 0.2315, 0.6518, 0.1195], ["O", "4e", 0.3582, 0.06, 0.7896], ["O", "4e", 0.4661, 0.7065, 0.963], ["F", "4e", 0.0707, 0.1251, 0.3951], ["F", "4e", 0.2923, 0.0772, 0.1824]], "relaxed_in": "r²SCAN+rVV10", "starting_structure": "a measured one from the Crystallography Open Database"}, "ground_state": {"method": "r²SCAN+rVV10", "program": "dft", "energy_above_hull_meV_per_atom": 213, "band_gap_eV": 3.12, "magnetic_order": "none"}, "notes_on_the_results": {"notes": ["Spin–orbit coupling doesn't change the gap in r²SCAN on this structure, and so is taken not to change HSE06's.", "The remaining notes are on the crystal's structure and ground state.", "The crystal's relaxation moved far from the starting structure.", "Its volume ends 7% smaller and its cell's c ends 12% shorter than in the measured structure from which it began. The calculation leaves out thermal and zero-point expansion."]}, "run_times": {"this_property": ["HSE06 single point with band energies (48 atoms, 12 k-points, bands at 10 k-points): 16 s on 16 vCPUs (AMD EPYC).", "r²SCAN single point, 2 runs (48 atoms): 5 s (24 k-points) and 9 s (90 k-points) on 16 vCPUs (AMD EPYC).", "r²SCAN single point with band energies, 2 runs (48 atoms, 24 k-points): 8 s (bands at 51 k-points) and 19 s (bands at 71 k-points) on 16 vCPUs (AMD EPYC).", "r²SCAN+SOC single point with band energies (48 atoms, 24 k-points, with a search for the band edges over many further k-points): 13 s on 16 vCPUs (AMD EPYC).", "Together these used 19 vCPU-minutes.", "Of these, the runs added for a study of the band edges with spin–orbit coupling (methods run: r²SCAN, r²SCAN+SOC) used 14 vCPU-minutes.", "A calculation may also rest on runs that weren't added for it."]}}